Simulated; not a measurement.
{"formula": "AgCu2Cl6", "space_group": "P-1", "property": "effective masses", "method": {"name": "r²SCAN+rVV10 without spin–orbit coupling or phonons, as the bare bands' conductivity masses, averaged over each edge's carriers at 300 K", "program": "The DFT code and BoltzTraP2 26.3.1", "known_error": "We have no test on magnets, whose masses depend strongly on the functional."}, "notes": ["A carrier's mass is the harmonic mean over directions.", "The distance to the next band is the least at one k-point, among the states within 0.1 eV of the edge.", "A density-of-states mass is that of one band with both spins which would hold as many carriers.", "The moments are held in their order, which a real crystal may have lost at 300 K. Another order, even of nearly the same energy, can halve or double a heavy mass.", "Coordinates of k are in the reciprocal axes of the conventional cell.", "The remaining notes are on the crystal's structure and ground state.", "r²SCAN binds monovalent Cu in halides too weakly against divalent Cu and the metal, by 0.3 to 0.5 eV for each Cu atom in our tests against measurement. So it makes the real CuCl, CuBr and CuI unstable, and halides with less Cu too stable.", "Without a U, the gap in r²SCAN+rVV10 of a compound with moments on an open d shell can be several times too narrow.", "r²SCAN+rVV10 can choose the wrong magnetic order, or give one to a crystal that really has none."], "caution": "Some of these results are doubtful; see the notes after them.", "values": {"electron_mass_mₑ": 1.4, "electron_masses_by_direction_mₑ": {"at 22° from [1−1−1]": 0.63, "at 15° from [101]": 2.0, "at 11° from [11−1]": 9.7}, "electron_density_of_states_mass_mₑ": 1.7, "effective_density_of_conduction_states_at_300_K_per_cm3": 5.6e+19, "conduction_bottom_at": "near k = (0.09, −0.37, 0.44)", "distance_to_the_next_conduction_band_of_its_spin_eV": 0.37, "distance_to_the_conduction_bottom_of_the_other_spin_eV": 4.26, "hole_mass_mₑ": 2.7, "hole_masses_by_direction_mₑ": {"at 5° from [1−1−1]": 1.1, "at 18° from [1−11]": 6.4, "at 11° from [11−1]": 19}, "hole_density_of_states_mass_mₑ": 3.2, "effective_density_of_valence_states_at_300_K_per_cm3": 1.4e+20, "valence_top_at": "zone-boundary point k = (0.5, 0, 0)", "distance_to_the_next_valence_band_of_its_spin_eV": 0.11, "distance_to_the_valence_top_of_the_other_spin_eV": 0.3}, "structure": {"cell": {"a": 5.969, "b": 6.139, "c": 6.282, "alpha": 84.26, "beta": 71.97, "gamma": 64.79}, "sites": [["Ag", "1a", 0, 0, 0], ["Cu", "2i", 0.1699, 0.6624, 0.4876], ["Cl", "2i", 0.0416, 0.4006, 0.7279], ["Cl", "2i", 0.2674, 0.9409, 0.2517], ["Cl", "2i", 0.379, 0.7055, 0.7187]], "relaxed_in": "r²SCAN+rVV10", "starting_structure": "a calculated one from the Alexandria database"}, "ground_state": {"method": "r²SCAN+rVV10", "program": "dft", "energy_above_hull_meV_per_atom": 16, "magnetic_order": "ferromagnetic"}, "notes_on_the_results": {"notes": ["HSE06 puts the conduction bottom at zone-boundary point k = (0, 0.5, −0.5), so the electrons' masses may differ from these.", "The gap of these bands, 0.24 eV, is well under HSE06's, 1.10, but HSE06 can overstate the gaps of such compounds, so either may be the nearer.", "The real crystal may be a metal, without these band edges.", "The remaining notes are on the crystal's structure and ground state.", "The crystal's strongest bonds, judged by their lengths, formed layers before its relaxation, and now form a three-dimensional network."]}, "run_times": {"this_property": ["r²SCAN+rVV10 single point with band energies, 6 runs (9 atoms, 210 k-points, spin-polarised): from 14 s (bands at 1 k-point) to 32 s (bands at 285 k-points) on 16 vCPUs (AMD EPYC), summing to 2.4 min.", "BoltzTraP2, band interpolation and Boltzmann transport (9 atoms, 7 bands, 681 irreducible k-points): 15 s on 4 vCPUs (AMD EPYC).", "Together these used 39 vCPU-minutes."]}}